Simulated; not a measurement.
{"formula": "BaYCr2O8", "space_group": "C2", "property": "magnetic ground state among collinear orders", "method": {"name": "r²SCAN+U (U = 1 eV on Cr)", "program": "dft", "known_error": "On oxides and halides with a U in our tests, it told rightly whether a magnet has a net moment or is an antiferromagnet in 158 of 184, missed measured ordered moments by 0.3 μB on average, and gave an order to 10 of 11 that really have none. Its competing phases and elements may have used any of our builds. Put on one zero, their energies agreed within 0.13 meV per atom in nine of ten, but about one magnetic run in fifty ended in another state."}, "notes": ["The moments are spins alone, and a site's is that within a sphere whose radius is about 0.4 of its atom's shortest bond.", "A label such as Cr2 counts that element's sites, in the structure's order.", "With a U, an order of the d orbitals can distort a crystal far more than it really does."], "caution": "Some of these results are doubtful; see the notes after them.", "values": {"magnetic_order": "ferromagnetic", "kind_of_order_is_decided_in_this_method": true, "net_moment_μB_per_formula_unit": 1.0, "magnetisation_T": 0.056, "site_moments_μB": {"Cr2": 0.06, "Cr1": 0.72}, "list_of_orders_from_another_structure_or_filling": [{"order": "parallel spins", "energy_meV_per_magnetic_atom": 0}, {"order": "spins opposed in all of the Cr–Cr pairs at 4.75 Å, none at 5.20 Å and all at 7.36 Å", "energy_meV_per_magnetic_atom": 5.2}, {"order": "spins opposed in none of the Cr–Cr pairs at 4.75 Å, all at 5.20 Å and none at 7.36 Å", "energy_meV_per_magnetic_atom": 11.2}, {"order": "spins opposed in all of the Cr–Cr pairs at 4.75 Å, all at 5.20 Å and all at 7.36 Å", "energy_meV_per_magnetic_atom": 16.5}]}, "structure": {"cell": {"a": 17.821, "b": 5.641, "c": 9.704, "beta": 122.15}, "sites": [["Ba", "2a", 0, 0, 0], ["Ba", "2b", 0, 0.3811, 0.5], ["Y", "4c", 0.246, 0.4454, 0.759], ["Cr", "4c", 0.1119, 0.9321, 0.7808], ["Cr", "4c", 0.1199, 0.466, 0.2851], ["O", "4c", 0.0053, 0.9893, 0.683], ["O", "4c", 0.0135, 0.4417, 0.1754], ["O", "4c", 0.1381, 0.6681, 0.7337], ["O", "4c", 0.1479, 0.7263, 0.2475], ["O", "4c", 0.1504, 0.94, 0.9844], ["O", "4c", 0.1532, 0.4491, 0.479], ["O", "4c", 0.1578, 0.1573, 0.7312], ["O", "4c", 0.1627, 0.2467, 0.2358]], "relaxed_in": "r²SCAN+U (U = 1 eV on Cr)", "starting_structure": "a calculated one from the Alexandria database"}, "ground_state": {"method": "r²SCAN+U", "program": "dft", "energy_above_hull_meV_per_atom": 86}, "notes_on_the_results": {"notes": ["By their coarse meshes of k-points, the list's energies can be several meV off.", "The runs in the list of orders had another structure, spin state or filling of the orbitals than the ground state, so their energies don't measure the coupling of its spins.", "The crystal's relaxation began in space group P-3m1 with 12 atoms in the primitive cell, and didn't keep that symmetry.", "This is the lowest state found from 16 collinear starts. The list's distances and energies, per magnetic atom, are from rougher runs with fewer k-points, on the structure to which parallel spins first relaxed. With the two compared states relaxed and with the full k-points, the best other state (spins opposed in all of the pairs at 4.75 Å and 2/3 at 7.36 Å) lies 1.5 meV per magnetic atom higher. The list leaves out further states. The atoms that count as magnetic here are half of the Cr.", "Parallel spins end 71 meV per magnetic atom lower from a later start than from their first one, which may come from another structure, other moments or another filling of the orbitals.", "The electrons with a U may settle in several states, and this is the lowest that a search found in this cell. The orbitals with a U have less symmetry than the starting structure, and the atoms were free to follow. A run that starts from free atoms' orbitals, with high parallel spins, ends instead in a metal. That lies 3 meV per atom above the lowest state that a search of the orbitals finds, with both on a starting guess that a learned potential had relaxed and DFT hadn't.", "In our tests on oxides of tetravalent or pentavalent Cr, so narrow a gap in r²SCAN with a U was typically a quarter of HSE06's. So it may be several times too narrow, though the only one that we could set against measurement was too wide."]}}